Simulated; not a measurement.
{"formula": "C11H12N2O2", "space_group": "P-1", "property": "effective masses", "method": {"name": "r²SCAN+rVV10 without spin–orbit coupling or phonons, as the bare bands' conductivity masses, averaged over each edge's carriers at 300 K", "program": "The DFT code and BoltzTraP2 26.3.1"}, "notes": ["A carrier's mass is the harmonic mean over directions.", "The distance to the next band is the least at one k-point, among the states within 0.1 eV of the edge.", "Values are capped at 50 mₑ. A heavier mass is only rough, and the interpolation's noise can make it far too light.", "Coordinates of k are in the reciprocal axes of the conventional cell.", "The remaining notes are on the crystal's structure and ground state.", "In a crystal of molecules, the gap in r²SCAN+rVV10 was typically 35 to 45% narrower than by G₀W₀ in our tests."], "values": {"electron_mass_mₑ": 5.4, "electron_masses_by_direction_mₑ": {"at 8° from [110]": 2.5, "at 10° from [1−10]": 7.0, "normal to the ab plane": "over 50"}, "electron_density_of_states_mass_mₑ": 6.1, "effective_density_of_conduction_states_at_300_K_per_cm3": 3.7e+20, "conduction_bottom_at": "zone-boundary point k = (0.5, 0, 0)", "distance_to_the_next_conduction_band_eV": 0.11, "hole_mass_mₑ": 4.7, "hole_masses_by_direction_mₑ": {"at 11° from [101]": 1.8, "at 23° from [110]": 16, "at 29° from the normal to the bc plane": 27}, "hole_density_of_states_mass_mₑ": 7.8, "effective_density_of_valence_states_at_300_K_per_cm3": 5.5e+20, "valence_top_at": "zone-boundary point k = (0.5, 0.5, 0.5)", "distance_to_the_next_valence_band_eV": 0.06}, "structure": {"cell": {"a": 5.756, "b": 7.845, "c": 10.973, "alpha": 71.1, "beta": 86.78, "gamma": 82.37}, "sites": [["C", "2i", 0.0166, 0.0521, 0.1593], ["C", "2i", 0.0167, 0.4698, 0.8054], ["C", "2i", 0.0779, 0.839, 0.4141], ["C", "2i", 0.0985, 0.1912, 0.6564], ["C", "2i", 0.1282, 0.0836, 0.7859], ["C", "2i", 0.1935, 0.077, 0.2301], ["C", "2i", 0.2256, 0.9697, 0.3582], ["C", "2i", 0.2533, 0.3298, 0.587], ["C", "2i", 0.2803, 0.4315, 0.7816], ["C", "2i", 0.3822, 0.248, 0.874], ["C", "2i", 0.4003, 0.5831, 0.7993], ["H", "2i", 0.0124, 0.8632, 0.9399], ["H", "2i", -0.011, 0.498, 0.8967], ["H", "2i", 0.0529, 0.41, 0.272], ["H", "2i", 0.0828, 0.6403, 0.1909], ["H", "2i", 0.0957, 0.7562, 0.5142], ["H", "2i", 0.3068, 0.1803, 0.1847], ["H", "2i", 0.3625, 0.99, 0.4141], ["H", "2i", 0.3234, 0.7128, 0.7334], ["H", "2i", 0.3622, -0.0214, 0.9355], ["H", "2i", 0.3767, 0.5866, 0.8977], ["H", "2i", 0.4133, 0.4351, 0.2221], ["H", "2i", 0.4647, 0.5077, 0.6024], ["O", "2i", 0.3042, 0.3528, 0.4716], ["O", "2i", 0.4691, 0.7647, 0.0456], ["N", "2i", 0.3021, 0.0981, 0.8653], ["N", "2i", 0.338, 0.4282, 0.6505]], "relaxed_in": "r²SCAN+rVV10", "starting_structure": "a measured one from the Crystallography Open Database"}, "ground_state": {"method": "r²SCAN+rVV10", "program": "dft", "energy_above_hull_meV_per_atom": 145, "magnetic_order": "none"}, "notes_on_the_results": {"notes": ["Electrons, whose edge lies at the zone-boundary point k = (0.5, 0, 0): 2.50 mₑ at 8° from [110], 7.03 at 10° from [1−10] and 95 normal to the ab plane, with a harmonic mean of 5.43. Their density-of-states mass, with all bands and valleys, is 6.07 mₑ. At the edge's own wavevector, the next band lies 0.30 eV higher. Among the states within 0.1 eV of the edge, that vertical distance falls to about 0.11 eV.", "The remaining notes are on the crystal's structure and ground state.", "Its volume ends 7% smaller than in the measured structure from which it began. The calculation leaves out thermal and zero-point expansion."], "on_the_method": {"known_error": "We have no test on crystals of molecules or on bands as narrow as its electrons' and holes', whose masses depend strongly on the functional, and whose real carriers often hop as small polarons."}}, "run_times": {"this_property": ["r²SCAN+rVV10 single point with band energies, 6 runs (54 atoms, 24 k-points): from 8 s (bands at 1 k-point) to 39 s (bands at 320 k-points) on 16 vCPUs (Intel Xeon), summing to 2.8 min.", "BoltzTraP2, band interpolation and Boltzmann transport (54 atoms, 7 bands, 582 irreducible k-points): 5 s on 4 vCPUs (AMD EPYC).", "Together these used 46 vCPU-minutes."]}}